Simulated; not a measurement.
{"formula": "MnSnF4", "space_group": "I4_1md", "property": "effective masses", "method": {"name": "r²SCAN+U without spin–orbit coupling or phonons, as the bare bands' conductivity masses, averaged over each edge's carriers at 300 K", "program": "The DFT code and BoltzTraP2 26.3.1"}, "notes": ["A carrier's mass is the harmonic mean over directions.", "The distance to the next band is the least at one k-point, among the states within 0.1 eV of the edge.", "Spin–orbit coupling on its heavy atoms can change the masses markedly.", "The moments are held in their order, which a real crystal may have lost at 300 K. Another order, even of nearly the same energy, can halve or double a heavy mass.", "These masses can depend strongly on the U, and with the same U two codes differed by a quarter in one of our tests. Real carriers in such a crystal may hop as small polarons, which are left out.", "Coordinates of k are in the reciprocal axes of the conventional cell.", "The remaining notes are on the crystal's structure and ground state.", "In our tests on five chlorides and bromides, the gap in r²SCAN with a U was up to 1.5 eV too narrow. We have tested no fluoride, whose gap may be several eV too narrow.", "r²SCAN+U can choose the wrong magnetic order, or give one to a crystal that really has none."], "caution": "Some of these results are doubtful; see the notes after them.", "structure": {"cell": {"a": 7.276, "c": 7.194}, "sites": [["Mn", "4a", 0, 0, 0], ["Sn", "4a", 0, 0, 0.5025], ["F", "8b", 0, 0.1801, 0.7596], ["F", "8b", 0, 0.2061, 0.2064]], "relaxed_in": "r²SCAN+U (U = 1.7 eV on Mn)", "starting_structure": "a calculated one from the Alexandria database"}, "values": {"electron_mass_mₑ": 2.0, "electron_masses_by_direction_mₑ": {"in the ab plane": 2.2, "along c": 1.7}, "electron_density_of_states_mass_mₑ": 7.0, "effective_density_of_conduction_states_at_300_K_per_cm3": 4.6e+20, "conduction_bottom_at": "near k = (0.31, 0.3, 0.56)", "distance_to_the_next_conduction_band_of_its_spin_eV": 0.14, "hole_mass_mₑ": 4.8, "hole_masses_by_direction_mₑ": {"in the ab plane": 3.5, "along c": 18}, "hole_density_of_states_mass_mₑ": 7.5, "effective_density_of_valence_states_at_300_K_per_cm3": 5.2e+20, "valence_top_at": "near k = (0.49, 0, 0)", "distance_to_the_next_valence_band_of_its_spin_eV": 0.3}, "ground_state": {"method": "r²SCAN+U", "program": "dft", "energy_above_hull_meV_per_atom": 104, "magnetic_order": "antiferromagnetic"}, "notes_on_the_results": {"notes": ["The valence band comes within 0.02 eV of its top at a point near k = (0.48, 0, 0) too.", "The remaining notes are on the crystal's structure and ground state.", "Another structure of this formula, one from Alexandria in space group P-1, lies 86 meV per atom below the crystal."], "on_the_method": {"known_error": "We have no test on magnets or on bands as narrow as its holes', whose masses depend strongly on the functional and the U, and whose real carriers often hop as small polarons."}}, "run_times": {"this_property": ["r²SCAN+U single point with band energies, 6 runs (12 atoms, 192 k-points, spin-polarised): from 12 s (bands at 82 k-points) to 89 s (bands at 320 k-points) on 16 vCPUs, summing to 5.2 min.", "r²SCAN+U single point with band energies (12 atoms, 192 k-points, bands at 2 k-points, spin-polarised): 20 s on 4 vCPUs (Intel Xeon).", "BoltzTraP2, band interpolation and Boltzmann transport (12 atoms, 10 bands, 632 irreducible k-points): 40 s on 4 vCPUs (AMD EPYC).", "Together these used 86 vCPU-minutes."]}}